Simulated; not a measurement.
{"formula": "K3NpSb2Te6", "space_group": "C2/m", "property": "orbital make-up of the electronic states", "method": {"name": "r²SCAN+rVV10, with Löwdin's projections of the states", "program": "our DFT code", "known_error": "In our tests on 61 crystals, our DFT code and VASP agreed within 0.05 eV on a centre and 1 point on a share nine times in ten, but another choice of orbitals often changes a share by 10 to 60% of itself, and typically moves a centre by 0.1 eV, or by 0.3 for an early metal's d and 0.7 for a metal's p."}, "notes": ["Our DFT code projects the states on free atoms' orbitals, made orthogonal by Löwdin's method, and our own script averages over energy, so counts and shares are approximate.", "A shell's centre is the mean energy of the middle 80% of its filled states, over all its element's atoms, and its marks are the means around their 10% and 90% points. Its count includes its share of the bonds, so a formally empty shell has one too.", "Energies are from the valence-band top, and states are counted down to −12 eV, or −17 for K 3p, Np 6d, Sb 5s, Sb 5p, Te 5s and Te 5p. A shell may have gaps between its marks, so its centre is a mean and needn't be a level. Weight in a distant band can pull a mark far out, and the centre too.", "In reality the 5f states of Np are much changed by spin–orbit coupling and by correlation, which are left out, so their figures are only a rough guide.", "The shares of the highest filled and the lowest empty state are means over any states that are degenerate with them. Those within 0.3 eV can differ, since a flatter band nearby can outweigh that state.", "The rest of the states lies in shells that aren't named, such as most elements' outer s, or in no orbital, as between the atoms. Most metals' empty p shells aren't projected on, so their neighbours' counts and shares take in part of that weight.", "The d shell of Np is wide enough to take in part of the neighbours' states, so its weight in the filled states can be too high.", "These states are calculated without spin–orbit coupling, which would split Sb 5p and Te 5p.", "The remaining notes are on the crystal's structure and ground state.", "A partly filled 5f shell has several states in r²SCAN, and a calculation can end in one that is up to 0.1 eV per atom above the lowest, with another gap and another ranking of the magnetic orders.", "The ground state's moments on neptunium are the spins alone, without the orbital moments that spin–orbit coupling brings. The real moments on neptunium, and their order, may be quite different, or they may vanish.", "With moments on an open 5f shell, the gap in r²SCAN+rVV10 was typically one to two thirds of HSE06's in our tests, both without spin–orbit coupling, which may narrow them.", "With spin–orbit coupling a gap in r²SCAN+rVV10 is usually too narrow, so it needn't be nearer the real one than the gap without.", "r²SCAN+rVV10 can choose the wrong magnetic order, or give one to a crystal that really has none."], "caution": "The crystal's structure or ground state is in some doubt; see the notes after the results.", "structure": {"cell": {"a": 7.801, "b": 13.513, "c": 8.543, "beta": 107.74}, "sites": [["K", "2a", 0, 0, 0], ["K", "4g", 0, 0.335, 0], ["Np", "2d", 0, 0.5, 0.5], ["Sb", "4h", 0, 0.167, 0.5], ["Te", "4i", 0.23, 0, 0.7115], ["Te", "8j", 0.241, 0.3296, 0.7119]], "relaxed_in": "r²SCAN+rVV10", "starting_structure": "a calculated one from the Alexandria database"}, "values": {"filled_shells": {"K 3p": {"electrons_per_atom": 6.0, "centre_eV": -14.16, "lower_mark_eV": -14.2, "upper_mark_eV": -14.1}, "Np 6d": {"electrons_per_atom": 2.0, "centre_eV": null, "lower_mark_eV": null, "upper_mark_eV": -0.9}, "Np 5f": {"electrons_per_atom": 4.2, "centre_eV": -0.33, "lower_mark_eV": -1.3, "upper_mark_eV": 0.0}, "Sb 5s": {"electrons_per_atom": 2.0, "centre_eV": -8.49, "lower_mark_eV": -11.8, "upper_mark_eV": -1.2}, "Sb 5p": {"electrons_per_atom": 2.6, "centre_eV": null, "lower_mark_eV": null, "upper_mark_eV": -2.3}, "Te 5s": {"electrons_per_atom": 1.8, "centre_eV": -10.53, "lower_mark_eV": -11.6, "upper_mark_eV": -8.3}, "Te 5p": {"electrons_per_atom": 4.7, "centre_eV": -1.94, "lower_mark_eV": -3.9, "upper_mark_eV": -0.8}}, "shares_within_0.3_eV_of_the_valence_band_top_percent": {"Np 5f": 76, "Te 5p": 20, "Sb 5s": 1, "Sb 5p": 1, "the rest": 1}, "shares_within_0.3_eV_of_the_conduction_band_bottom_percent": {"Sb 5p": 44, "Te 5p": 20, "Np 5f": 12, "Np 6d": 9, "Te 5s": 5, "the rest": 9}, "shares_of_the_highest_filled_state_percent": {"Np 5f": 73, "Te 5p": 23, "Sb 5p": 1, "the rest": 2}, "shares_of_the_lowest_empty_state_percent": {"Sb 5p": 45, "Te 5p": 22, "Np 5f": 12, "Te 5s": 10, "the rest": 12}}, "ground_state": {"method": "r²SCAN+rVV10", "program": "our DFT code", "energy_above_hull_meV_per_atom": 6, "magnetic_order": "antiferromagnetic"}, "notes_on_the_results": {"notes": ["Part of Np 6d lies far down, among the s bands, which pull its lower mark down to −10.6 eV, and can pull its centre too, which comes out at −3.07 eV, so neither is given as a value.", "Part of Sb 5p lies far down, among the s bands, which pull its lower mark down to −8.6 eV, and can pull its centre too, which comes out at −3.72 eV, so neither is given as a value.", "The highest energy at which K 3p holds most of the states is −14.06 eV, and the next band begins 1.85 eV above that.", "The remaining notes are on the crystal's structure and ground state.", "The spins lie 7.8 Å or more apart and hardly couple, so they would be paramagnetic at all but the lowest temperatures.", "The ground state's band edges weren't searched for again with spin–orbit coupling, so its gap with that may be too wide."]}, "run_times": {"this_property": ["Our DFT code, r²SCAN+rVV10 single point with density of states (24 atoms, 36 k-points, 280-point k-mesh for the density of states, spin-polarised): 12 min on 16 vCPUs (Intel Xeon)."]}}